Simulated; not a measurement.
{"material": "Co(0001) on BeO(10−10) (wurtzite structure)", "family": "metal films on oxides and halides", "design": {"metal": "Co(0001)", "substrate": "BeO(10-10)"}, "interface": "Co(0001) on BeO(10−10) (wurtzite structure)", "metal_structure": "hcp", "model": "A clean film on a clean face, at 0 K. It is strained to a common cell with at least six of its atoms to a layer, and never to a smaller one or a multiple of that, even where the two lattices match, so it usually meets the face at many different sites. The work of adhesion is the work to part them, or twice the metal's surface energy if that is less. The contact angle follows from it by the Young–Dupré equation.", "method": "r²SCAN+rVV10 with PAW at 450 eV, in the DFT code. The learned potential PET-MAD searched for the face's reconstruction and the film's placing, and DFT relaxed the lowest that it found, with the ceramic's lower half held and the film's outer layers rigid. There is no dipole correction. Each material's crystal and surface energy, and an insulator's band edges, were calculated once beforehand, and aren't among this design's timed runs.", "check_against_measurements": {"summary": "The work of adhesion was compared with published wetting, mostly read at second hand (Harding 1970, Ogino 1973, Li 1992, Gladkikh 2015, and others). Nearly all is of liquid drops, whose works were divided by 0.78, the median ratio of the liquids' measured tensions to the calculated surface energies. On 46 pairs, changes were 0.73 J/m² off, against 0.84 for predicting none, but changes of substrate alone were no better than predicting none, and Fe, Co and Ni on silica came out about 1 J/m² too low. So the least change is supported only for a change of metal. A single contact angle, fitted to all pairs, does better, at 0.60. Pairs that reacted in the laboratory were left out, though some are allowed here, such as Ti on MgO. The angle was not scored, and the height and the barrier are unchecked. Three pairs that were found later, on Y₂O₃ and BaTiO₃, were missed by 0.4 to 0.6 J/m², and leave those figures nearly as they are. Only 16 of the listed crystals were compared, so the rest are unchecked, as are films of Sb, Bi and compounds.", "properties": {"work of adhesion": {"bar": "missed, with an error in a change of 0.73 J/m² where at most 0.45 was allowed, and 73% of signs right where 80% were needed", "least_change_taken_as_resolved": "0.8 J/m²"}}, "failed": {"a work of adhesion's change between two substrates": "an error in a change of 0.68 J/m², against a bar of 0.45 and 0.60 for predicting no change"}}, "warnings": ["The pair was screened for reactions by a potential with no spin, which can miss this metal's."], "work_of_adhesion_J_per_m2": 0.86, "work_to_part_J_per_m2": 0.86, "work_to_part_before_sides_relax_J_per_m2": 1.37, "work_to_part_by_PET_MAD_J_per_m2": 0.95, "given_back_as_sides_relax_J_per_m2": {"film": 0.18, "ceramic": 0.34}, "contact_angle_degrees": 132, "metal_surface_energy_J_per_m2": 2.55, "ceramic_surface_energy_mean_of_both_faces_J_per_m2": 1.71, "first_layer_above_highest_ceramic_atom_angstrom": 2.26, "first_layer_to_nearest_ceramic_atom": {"Co–Be": {"least_angstrom": 2.44, "mean_angstrom": 2.74, "film_atoms": 9, "film_atoms_near_the_least": 5, "near_means_within_angstrom": 0.35}, "Co–O": {"least_angstrom": 2.19, "mean_angstrom": 2.64, "film_atoms": 9, "film_atoms_near_the_least": 4, "near_means_within_angstrom": 0.35}}, "in_the_top_angstrom_of_a_cell_of_the_bare_face": "2 O and 2 Be", "area_angstrom2": 46.9, "film_principal_strains": [0.0616, -0.0672], "angle_as_laid_between_film_shortest_in_plane_bond_and_face_shortest_repeat_degrees": 22.1, "k_mesh": [4, 4, 1], "electron_barrier_with_HSE06_edges_eV": 5.25, "ceramic_HSE06_gap_on_its_mesh_eV": 9.63, "barrier_range_over_the_middle_atoms_eV": 0.53, "barrier_definition": "The bulk's HSE06 conduction edge, lined up on the electrostatic potential at the slab's middle atoms, less the slab's r²SCAN+rVV10 Fermi level. The range is the span of those atoms' line-ups. That span is between single sites of a thin, relaxed slab, and isn't the mean's error. In 173 test designs the innermost atoms alone moved the mean by at most about 0.25 eV.", "bulk_HSE06_and_r2SCAN_edges_seconds_on_16_CPUs": 11, "structure_relaxed_by_PET_MAD": {"cell_angstrom": [[5.373, 4.362, 0.0], [-5.373, 4.362, 0.0], [0.0, 0.0, 26.658]], "elements": ["Be", "Be", "Be", "Be", "O", "O", "O", "O", "Be", "Be", "Be", "Be", "O", "O", "O", "O", "Be", "Be", "Be", "Be", "O", "O", "O", "O", "Be", "Be", "Be", "Be", "O", "O", "O", "O", "Be", "Be", "Be", "Be", "O", "O", "O", "O", "Be", "Be", "Be", "Be", "O", "O", "O", "O", "Be", "Be", "Be", "Be", "O", "O", "O", "O", "Be", "Be", "Be", "Be", "O", "O", "O", "O", "Co", "Co", "Co", "Co", "Co", "Co", "Co", "Co", "Co", "Co", "Co", "Co", "Co", "Co", "Co", "Co", "Co", "Co", "Co", "Co", "Co", "Co", "Co", "Co", "Co", "Co", "Co", "Co", "Co", "Co", "Co", "Co", "Co", "Co", "Co", "Co"], "positions_angstrom": [[-0.0, 3.52, 5.75], [-2.687, 3.52, 5.75], [2.686, 3.52, 5.75], [-0.0, 7.883, 5.75], [-0.001, 6.415, 5.5], [-2.688, 6.415, 5.5], [2.686, 6.415, 5.5], [-0.001, 2.053, 5.5], [-1.344, 5.857, 6.079], [1.343, 1.495, 6.079], [1.343, 5.857, 6.079], [-1.344, 1.495, 6.079], [4.029, 4.211, 6.15], [1.342, 4.211, 6.15], [-4.031, 4.211, 6.15], [-1.344, 4.211, 6.15], [-1.344, 4.408, 7.84], [-4.03, 4.408, 7.84], [1.343, 4.408, 7.84], [4.03, 4.408, 7.84], [-1.344, 6.016, 7.819], [1.343, 1.653, 7.819], [1.343, 6.016, 7.819], [-1.344, 1.653, 7.819], [-0.0, 6.549, 8.544], [2.687, 2.186, 8.544], [-2.687, 2.186, 8.544], [-0.0, 2.186, 8.544], [-0.0, 8.196, 8.544], [2.687, 3.834, 8.544], [-2.687, 3.834, 8.544], [-0.0, 3.834, 8.544], [-0.004, 4.374, 10.118], [-2.685, 4.374, 10.118], [2.683, 4.375, 10.123], [0.0, 0.013, 10.124], [-0.003, 6.012, 10.143], [-2.682, 6.01, 10.137], [2.684, 6.006, 10.133], [0.001, 1.643, 10.131], [-1.346, 6.573, 10.843], [1.343, 2.194, 10.832], [1.346, 6.561, 10.835], [-1.344, 2.184, 10.835], [4.029, 3.845, 10.882], [1.338, 3.832, 10.859], [-4.026, 3.835, 10.866], [-1.345, 3.822, 10.858], [-1.341, 3.653, 12.504], [-4.011, 3.665, 12.52], [1.32, 3.665, 12.508], [4.02, 3.684, 12.551], [-1.355, 6.414, 12.517], [1.345, 2.021, 12.491], [1.351, 6.4, 12.506], [-1.343, 2.01, 12.506], [-0.002, 5.832, 13.124], [-2.687, 5.791, 13.156], [2.678, 5.802, 13.185], [0.01, 1.435, 13.152], [0.03, 8.592, 13.222], [2.643, 4.215, 13.217], [-2.659, 4.197, 13.221], [-0.027, 4.266, 13.165], [3.67, 5.62, 15.479], [5.634, 6.758, 15.401], [2.922, 7.992, 15.156], [0.495, 8.748, 15.176], [7.56, 8.242, 15.137], [5.173, 8.968, 15.114], [2.412, 10.264, 15.484], [6.692, 10.7, 15.355], [4.374, 11.351, 15.336], [5.198, 5.451, 17.254], [6.932, 7.003, 17.277], [4.489, 7.869, 17.162], [2.085, 8.838, 17.238], [8.775, 8.344, 17.194], [6.33, 9.307, 17.173], [3.976, 10.206, 17.224], [2.664, 6.513, 17.254], [5.69, 11.761, 17.223], [3.725, 5.358, 19.155], [5.516, 6.812, 19.155], [3.128, 7.782, 19.155], [0.74, 8.751, 19.155], [7.307, 8.266, 19.155], [4.919, 9.236, 19.155], [2.531, 10.205, 19.155], [6.71, 10.69, 19.155], [4.322, 11.659, 19.155], [5.118, 5.52, 21.158], [6.909, 6.974, 21.158], [4.521, 7.943, 21.158], [2.133, 8.913, 21.158], [8.7, 8.428, 21.158], [6.312, 9.397, 21.158], [3.924, 10.367, 21.158], [2.73, 6.489, 21.158], [5.715, 11.821, 21.158]]}, "structure_relaxed_by_DFT": {"cell_angstrom": [[5.373, 4.362, 0.0], [-5.373, 4.362, 0.0], [0.0, 0.0, 26.658]], "elements": ["Be", "Be", "Be", "Be", "O", "O", "O", "O", "Be", "Be", "Be", "Be", "O", "O", "O", "O", "Be", "Be", "Be", "Be", "O", "O", "O", "O", "Be", "Be", "Be", "Be", "O", "O", "O", "O", "Be", "Be", "Be", "Be", "O", "O", "O", "O", "Be", "Be", "Be", "Be", "O", "O", "O", "O", "Be", "Be", "Be", "Be", "O", "O", "O", "O", "Be", "Be", "Be", "Be", "O", "O", "O", "O", "Co", "Co", "Co", "Co", "Co", "Co", "Co", "Co", "Co", "Co", "Co", "Co", "Co", "Co", "Co", "Co", "Co", "Co", "Co", "Co", "Co", "Co", "Co", "Co", "Co", "Co", "Co", "Co", "Co", "Co", "Co", "Co", "Co", "Co", "Co", "Co"], "positions_angstrom": [[-0.0, 3.52, 5.75], [-2.687, 3.52, 5.75], [2.686, 3.52, 5.75], [-0.0, 7.883, 5.75], [-0.001, 6.415, 5.5], [-2.688, 6.415, 5.5], [2.686, 6.415, 5.5], [-0.001, 2.053, 5.5], [-1.344, 5.857, 6.079], [1.343, 1.495, 6.079], [1.343, 5.857, 6.079], [-1.344, 1.495, 6.079], [4.029, 4.211, 6.15], [1.342, 4.211, 6.15], [-4.031, 4.211, 6.15], [-1.344, 4.211, 6.15], [-1.344, 4.408, 7.84], [-4.03, 4.408, 7.84], [1.343, 4.408, 7.84], [4.03, 4.408, 7.84], [-1.344, 6.016, 7.819], [1.343, 1.653, 7.819], [1.343, 6.016, 7.819], [-1.344, 1.653, 7.819], [-0.0, 6.549, 8.544], [2.687, 2.186, 8.544], [-2.687, 2.186, 8.544], [-0.0, 2.186, 8.544], [-0.0, 8.196, 8.544], [2.687, 3.834, 8.544], [-2.687, 3.834, 8.544], [-0.0, 3.834, 8.544], [-0.002, 4.374, 10.13], [-2.686, 4.372, 10.131], [2.685, 4.376, 10.134], [0.001, 0.013, 10.134], [-0.002, 6.015, 10.134], [-2.684, 6.014, 10.133], [2.684, 6.011, 10.129], [0.002, 1.648, 10.128], [-1.344, 6.576, 10.842], [1.342, 2.2, 10.841], [1.345, 6.563, 10.841], [-1.343, 2.187, 10.841], [4.029, 3.848, 10.864], [1.34, 3.836, 10.855], [-4.028, 3.835, 10.854], [-1.342, 3.824, 10.846], [-1.34, 3.673, 12.512], [-4.016, 3.679, 12.534], [1.327, 3.688, 12.531], [4.025, 3.697, 12.554], [-1.349, 6.418, 12.501], [1.342, 2.033, 12.5], [1.349, 6.402, 12.507], [-1.34, 2.018, 12.506], [-0.002, 5.815, 13.092], [-2.678, 5.778, 13.085], [2.679, 5.798, 13.146], [0.006, 1.417, 13.118], [0.024, 8.597, 13.195], [2.66, 4.238, 13.194], [-2.663, 4.222, 13.168], [-0.025, 4.269, 13.159], [3.74, 5.467, 15.613], [5.622, 6.866, 15.552], [3.058, 7.799, 15.305], [0.587, 8.755, 15.348], [7.512, 8.215, 15.288], [5.008, 9.154, 15.274], [2.44, 10.146, 15.602], [6.714, 10.666, 15.56], [4.338, 11.493, 15.547], [5.164, 5.296, 17.465], [6.945, 6.774, 17.504], [4.462, 7.725, 17.384], [2.104, 8.657, 17.385], [8.714, 8.214, 17.433], [6.321, 9.113, 17.338], [3.956, 10.076, 17.444], [2.715, 6.263, 17.516], [5.702, 11.61, 17.474], [3.737, 5.376, 19.485], [5.528, 6.83, 19.485], [3.14, 7.8, 19.485], [0.752, 8.769, 19.485], [7.319, 8.284, 19.485], [4.931, 9.254, 19.485], [2.543, 10.223, 19.485], [6.722, 10.708, 19.485], [4.334, 11.677, 19.485], [5.13, 5.538, 21.489], [6.921, 6.992, 21.489], [4.533, 7.961, 21.489], [2.145, 8.931, 21.489], [8.712, 8.446, 21.489], [6.324, 9.415, 21.489], [3.936, 10.385, 21.489], [2.742, 6.507, 21.489], [5.727, 11.839, 21.489]]}, "run_times": ["search of a film's placings with PET-MAD (100 atoms): 113 s on 16 vCPUs (AMD EPYC).", "r²SCAN+rVV10 relaxation of a slab, 5 runs (36 to 100 atoms): 37 to 1,183 s each on 16 vCPUs (AMD EPYC).", "r²SCAN+rVV10 levels of a slab (100 atoms): 171 s on 16 vCPUs (Intel Xeon)."]}